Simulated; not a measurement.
{"formula": "Sr2SbH", "space_group": "P4/nmm", "property": "refractive index and optical absorption", "method": {"name": "r²SCAN+rVV10 by independent particles, moved to HSE06's gap, without excitons, local fields, phonons or spin–orbit coupling", "program": "dft", "known_error": "In our tests on 54 crystals with direct gaps over 1.2 eV, it missed the refractive index measured below the gap by 3% on average, while Abbe numbers were about a quarter too high, and absorption near the edge was often only half the measured."}, "notes": ["If p, d or f levels of Sb form a band edge, spin–orbit coupling mixes them, which can shrink the spread between polarisations.", "The onsets share the error of HSE06's gap. In our tests on 150 semiconductors to which it gave 1 to 4 eV, HSE06 missed the measured gap by 0.3 eV on average, and was up to about 1 eV too narrow in ionic ones.", "The remaining notes are on the crystal's structure and ground state.", "The gap in r²SCAN+rVV10 is typically 20 to 30% too narrow, by our tests.", "With spin–orbit coupling a gap in r²SCAN+rVV10 is usually too narrow, so it needn't be nearer the real one than the gap without."], "caution": "Some of these results are doubtful; see the notes after them.", "values": {"refractive_index_at_long_wavelengths": 2.75, "electronic_permittivity": 7.59, "refractive_index_at_589_nm": 3.26, "refractive_index_at_589_nm_by_polarisation": {"across c": 3.27, "along c": 3.25}, "birefringence_at_long_wavelengths": 0.013, "birefringence_at_589_nm": 0.02, "abbe_number": null, "onset_of_direct_absorption_at_1_per_μm_eV": 1.78, "onset_above_band_gap_eV": 0.32, "onset_of_direct_absorption_at_10_per_μm_eV": 2.58, "direct_absorption_at_589_nm_per_μm": 4.3, "efficiency_of_an_ideal_solar_cell_0.5_μm_thick_by_direct_absorption_percent": 21.0}, "structure": {"origin_choice": 2, "cell": {"a": 4.845, "c": 9.138}, "sites": [["Sr", "2a", 0.75, 0.25, 0], ["Sr", "2c", 0.25, 0.25, 0.3547], ["Sb", "2c", 0.25, 0.25, 0.7248], ["H", "2c", 0.25, 0.25, 0.0858]], "relaxed_in": "r²SCAN+rVV10", "starting_structure": "a calculated one, made by putting other elements into a structure from the Materials Project or the Crystallography Open Database and relaxing it with the learned potential PET-OMat"}, "ground_state": {"method": "r²SCAN+rVV10", "program": "dft", "energy_above_hull_meV_per_atom": 0, "magnetic_order": "none"}, "notes_on_the_results": {"notes": ["Every transition is moved up by 0.25 eV, which makes the least direct gap 1.76 eV, as in HSE06. The band gap in HSE06 is 1.45 eV, and without phonons nothing is absorbed between the two.", "The transition across r²SCAN+rVV10's least direct gap, at Γ, is allowed: its Kane energy 2|p|²/m is 4.41 eV, as a mean over polarisations (6.6 across c and 0.00 along c). That is summed over the 2 transitions within about 0.03 eV of the lowest.", "Some polarisation reaches 1 per μm at 1.77 eV, and at 2.28 eV all of them do, a spread of 0.52 eV. By axis, it is first reached at 1.77 eV across c and 2.28 eV along c.", "Up to 9 eV, the mean ε₂, smoothed by 0.1 eV, has a peak of 14 at 3.6 eV.", "Light of 589 nm lies above the direct gap, so the index there is the real part of a complex one, which we haven't tested and which can change fast with the wavelength. The mean index rises by 0.4978 from 656 to 486 nm, for an Abbe number of 4.5, which doesn't count, since the crystal absorbs at or near those wavelengths.", "Sunlight (AM1.5G) offers 30.7 mA/cm² above the band gap of 1.45 eV, of which a film 500 nm thick on a mirror, with no reflection at its front, absorbs 19.9 by direct transitions. With only the radiative loss of a perfect absorber with that gap, a film's efficiency would be 21.0%. With so indirect a gap a real film also absorbs with a phonon's help, as silicon does, and could be far more efficient.", "Spin–orbit coupling, which is left out, narrows the least direct gap by 0.19 eV, and may move the onsets by as much. The absorption at 589 nm could then be much stronger."]}, "run_times": {"this_property": ["HSE06 single point with band energies (8 atoms, 64 k-points, bands at 1 k-point): 11 s on 16 vCPUs (AMD EPYC).", "r²SCAN+rVV10 single point with independent-particle optics (8 atoms, 72 k-points, 95 bands, k·p interpolation between the k-points): 33 s on 4 vCPUs (AMD EPYC).", "r²SCAN+rVV10 single point with independent-particle optics (8 atoms, 72 k-points, 1 k-point for the optics, 35 empty bands): 14 s on 4 vCPUs (AMD EPYC).", "Together these used 6.1 vCPU-minutes."]}}